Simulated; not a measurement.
{"formula": "Bi2Mo2O9", "space_group": "P2_1/c", "property": "the electronic and static permittivities, Born charges and optical vibrations at Γ", "method": {"name": "the dielectric response, starting from the crystal as relaxed in PBE+D3", "program": "our DFT code", "run_in": "PBE+D3", "as_run": ["Our DFT code calculated the response to a field and the vibrations at Γ by perturbation theory in PBE+D3, for the relaxed crystal."], "by_quantity": ["birefringence: PBE+D3, of the electrons alone, at long wavelengths; in size", "refractive index: PBE+D3, of the electrons alone, at long wavelengths"], "in_general": "Perturbation theory gives the electronic permittivity and, except in most magnets, the Born charges. Where it can't take the ground state's functional, another stands in. Harmonic vibrations give the ions' part. Against measurements, r²SCAN's electronic permittivity was typically 5% off (HSE06's 2%), at worst 31% high or 66% low, and the top frequency 3%. Across 120 crystals, r²SCAN's static permittivity was typically 4% off below 20, and 21% above. Our DFT code gives the electrons' response and force constants. A repeat uses VASP. Our own scripts take slopes where runs give only forces or Berry phases, impose symmetry and sum rules, find the modes, and apply Gonze and Lee's formulas."}, "notes": ["Our DFT code calculated the response to a field and the vibrations at Γ by perturbation theory in PBE+D3, for the relaxed crystal."], "caution": "Some of these results are doubtful; see the notes after them.", "values": {"electronic_permittivity": 5.38, "static_permittivity": 31.7, "refractive_index": 2.32, "birefringence": 0.054, "lowest_optical_vibration_at_Γ_in_cm⁻¹": 38, "highest_vibration_at_Γ_without_the_longitudinal_shift_in_cm⁻¹": 897, "highest_vibration_at_Γ_with_the_longitudinal_shift_in_cm⁻¹": 901}, "structure": {"cell": {"a": 11.899, "b": 10.851, "c": 16.863, "beta": 134.65}, "sites": [["Bi", "4e", 0.0033, 0.1235, 0.2446], ["Bi", "4e", 0.3381, 0.6236, 0.2525], ["Bi", "4e", 0.3456, 0.6223, 0.6025], ["Bi", "4e", 0.3561, 0.12, 0.5997], ["Mo", "4e", 0.0039, 0.6249, 0.9206], ["Mo", "4e", 0.0056, 0.628, 0.5882], ["Mo", "4e", 0.3287, 0.6234, 0.9177], ["Mo", "4e", 0.3363, 0.1308, 0.9192], ["O", "4e", 0.0839, 0.2409, 0.6815], ["O", "4e", 0.0844, 0.5056, 0.9005], ["O", "4e", 0.0944, 0.0068, 0.9075], ["O", "4e", 0.0967, 0.7447, 0.694], ["O", "4e", 0.1395, 0.2038, 0.0388], ["O", "4e", 0.1497, 0.0537, 0.5989], ["O", "4e", 0.1566, 0.5638, 0.6019], ["O", "4e", 0.1678, 0.6887, 0.0569], ["O", "4e", 0.2077, 0.5136, 0.8088], ["O", "4e", 0.2164, 0.2519, 0.8998], ["O", "4e", 0.2186, 0.7447, 0.9093], ["O", "4e", 0.2227, 0.01, 0.8194], ["O", "4e", 0.4322, 0.5462, 0.0449], ["O", "4e", 0.4445, 0.064, 0.0546], ["O", "4e", 0.454, 0.6937, 0.906], ["O", "4e", 0.456, 0.1877, 0.9018], ["O", "4e", 0.4696, 0.7373, 0.7526], ["O", "4e", 0.4746, 0.0056, 0.7483]], "relaxed_in": "PBE+D3", "starting_structure": "a measured one from the Crystallography Open Database"}, "notes_on_the_results": {"notes": ["Electronic permittivity ε∞, with the ions held: 5.49 along b, and from 5.24 to 5.43 in the plane of a and c, with a mean of 5.38. Well below the gap and above the vibrations, the mean gives a refractive index of 2.320, and the birefringence is 0.054.", "Born charges in e, as means over directions, with their range over an element's sites: Bi +4.98 to +6.03, Mo +4.84 to +5.20, O −2.62 to −1.69.", "Static permittivity, with the ions free and the cell held: 33.3 along b, and from 26.8 to 35.0 in the plane of a and c, with a mean of 31.7. Of the 26.3 that the ions add to the mean, 2.75 comes from the vibration at 89 cm⁻¹ (kinetic energy 40% Bi, 37% O and 23% Mo) and 2.53 from that at 63 cm⁻¹ (52% Bi, 27% Mo and 21% O). The lowest vibration that adds 0.1 or more is at 39 cm⁻¹ (77% Bi, 12% O and 11% Mo), and adds 0.12. The polar vibrations' mean frequency, weighted by what each adds and taken over inverse squares, is 77 cm⁻¹.", "Optical vibrations at Γ, without the longitudinal shift, run from 38 to 897 cm⁻¹, and number 309. The lowest one's kinetic energy is 93% Bi, and the highest one's 85% O and 15% Mo. With the field that a long polar wave brings, the highest frequency in any direction is 901 cm⁻¹."], "on_the_method": {"caveats": ["D3's coefficients change steeply with this crystal's size, which may have given it a false cell, energy, modulus or magnetic order."]}}, "run_times": {"this_calculation": ["Our DFT code, PBE+D3 DFPT Γ-point phonons, permittivity and Born charges with their ground state (104 atoms, 12 k-points, 192-point k-mesh for the field's response in a reduced basis): 9.3 h on 32 vCPUs (Intel Xeon)."]}}